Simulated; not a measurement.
{"formula": "Ca3Ni8In4", "space_group": "P6_3mc", "property": "plasma frequency and Fermi velocity", "method": {"name": "r²SCAN", "program": "The DFT code and BoltzTraP2 26.3.1", "known_error": "In our tests on 28 metals, its plasma frequencies missed the measured ones by 13% in the median and were mostly too high, most of all in the magnets Fe and FeSn, at 1.7 and 2.6 times the measured."}, "notes": ["BoltzTraP2 interpolated the bands from 4576 irreducible k-points. The sums over the Fermi surface are at 300 K, without spin–orbit coupling. The plasma frequency is Drude's, unscreened. All electrons are taken to have one mean free path λ, which isn't calculated. Correlations that make electrons heavier are left out."], "structure": {"cell": {"a": 8.918, "c": 7.466}, "sites": [["Ca", "6c", 0.4708, 0.5292, 0], ["Ni", "2a", 0, 0, 0.232], ["Ni", "2b", "1/3", "2/3", 0.3076], ["Ni", "6c", 0.0969, 0.9031, 0.9841], ["Ni", "6c", 0.159, 0.841, 0.6717], ["In", "2b", "1/3", "2/3", 0.6594], ["In", "6c", 0.1691, 0.8309, 0.3031]], "relaxed_in": "r²SCAN", "starting_structure": "a measured one from the Crystallography Open Database"}, "values": {"plasma_frequency_eV": 2.29, "rms_fermi_velocity_1e5_m_per_s": 2.29, "resistivity_times_mean_free_path_1e-16_ohm_m2": 24.1, "lowest_plasma_frequency_eV": 1.77, "highest_plasma_frequency_eV": 3.07, "resistivity_times_mean_free_path_along_best_axis_1e-16_ohm_m2": 14.5, "resistivity_times_mean_free_path_along_worst_axis_1e-16_ohm_m2": 36.1}, "ground_state": {"method": "r²SCAN", "program": "dft", "energy_above_hull_meV_per_atom": 6, "magnetic_order": "none"}, "notes_on_the_results": {"notes": ["The plasma frequency is 1.77 eV in the ab plane and 3.07 along c, with a root mean square of 2.29. On their own k-mesh, these sums have 0.65 states per eV and atom at the Fermi level.", "The resistivity times λ is 36.1 × 10⁻¹⁶ Ω m² in the ab plane and 14.5 along c, with a harmonic mean of 24.1."]}, "run_times": {"this_property": ["r²SCAN single point with band energies, 26 runs (30 atoms, 150 k-points): from 56 s (bands at 24 k-points) to 7.5 min (bands at 432 k-points) on 16 vCPUs (AMD EPYC), summing to 1.7 h.", "BoltzTraP2, band interpolation and Boltzmann transport, 6 runs (30 atoms): from 4 s (14 bands, 24 irreducible k-points) to 28 s (14 bands, 1,729 irreducible k-points) on 4 vCPUs, summing to 56 s.", "BoltzTraP2, band interpolation and Boltzmann transport (30 atoms, 14 bands, 4,576 irreducible k-points): 2.2 min on 32 vCPUs (Intel Xeon).", "Together these used 29 vCPU-hours."]}}